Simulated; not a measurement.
{"formula": "CuMg6ZnO8", "space_group": "P4/mmm", "property": "altermagnetism and spin splitting", "method": {"name": "r²SCAN+U (U = 3 eV on Cu)", "program": "dft", "known_error": "Its classing of a given order agreed with a second analysis for all 137 antiferromagnets in our tests, so it is as sure as the calculated order and structure."}, "notes": ["These values belong to the calculated collinear order, which may well not be the real one, and another order would have others.", "The remaining notes are on the crystal's structure and ground state.", "r²SCAN+U can choose the wrong magnetic order, or give one to a crystal that really has none."], "caution": "The crystal's structure or ground state is in some doubt; see the notes after the results.", "structure": {"cell": {"a": 4.235, "c": 8.349}, "sites": [["Cu", "1a", 0, 0, 0], ["Mg", "1c", 0.5, 0.5, 0], ["Mg", "1d", 0.5, 0.5, 0.5], ["Mg", "4i", 0, 0.5, 0.247], ["Zn", "1b", 0, 0, 0.5], ["O", "2e", 0, 0.5, 0.5], ["O", "2f", 0, 0.5, 0], ["O", "2g", 0, 0, 0.2458], ["O", "2h", 0.5, 0.5, 0.2503]], "relaxed_in": "r²SCAN+U (U = 3 eV on Cu)", "starting_structure": "a calculated one from the Materials Project"}, "values": {"is_altermagnet": false, "largest_spin_moment_within_a_sphere_μB": 0.63}, "ground_state": {"method": "r²SCAN+U", "program": "dft", "energy_above_hull_meV_per_atom": 35, "magnetic_order": "antiferromagnetic", "kind_of_order_is_decided_in_this_method": false}, "notes_on_the_results": {"notes": ["In the calculated order, spins are parallel out to 5.99 Å, and opposed in all of the Cu–Cu pairs at 8.35 Å and in none at 8.47 Å. The real crystal's pattern can be another.", "It isn't an altermagnet, since a translation takes one spin's atoms to the other's, which makes the two spins' bands the same at every k-point. None of the orders that were searched is one.", "The remaining notes are on the crystal's structure and ground state.", "The magnetic order is undecided, since the lowest states are too close to rank with confidence.", "The Cu ions lie on a symmetry axis and, by a rough count from the net moment, may have their d level partly filled, and no run started from a Jahn–Teller distortion that alternates from ion to ion. So r²SCAN+U could have missed a gap that needs such a distortion, or an order of the orbitals or charges.", "The ground state's Fermi level lies about 0.8 eV below a gap of about 1.6 eV, with 2 holes between them for every 32 atoms.", "The crystal comes out as a metal with its U, which suits insulators: a U favours moments, and an order of charges or orbitals that would open a gap can be missed."]}}